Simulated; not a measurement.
{"formula": "ScRh3", "space_group": "Pm-3m", "property": "shifts of the vibrations at Γ with pressure", "method": {"name": "harmonic modes at Γ, from force constants by perturbation theory in r²SCAN, in cells with 2% less and more volume, with the shape and atoms relaxed", "program": "The DFT code, with our own scripts for the modes and their slopes", "known_error": "In our only test on a metal, Sb, the slope was nearly twice the measured one, while in 14 insulators without moments, half of 62 measured slopes, all under 10 cm⁻¹ per GPa, were met within 0.4."}, "notes": ["A Grüneisen parameter is −d ln ν/d ln V, and a slope is that times the frequency over the bulk modulus, both at zero pressure and 0 K.", "In our tests, two codes' Grüneisen parameters differed by up to 0.15 for lines above 170 cm⁻¹, and mostly by up to 0.4 for those from 90 to 150, and none under 90 was compared. For a line near 90 cm⁻¹ that pressure softens fast, they were −5.9 and −4.4.", "In our tests on 20 non-magnetic metals in r²SCAN, 1.5 times the k-points along each axis changed the highest line's Grüneisen parameter by 3% or less in 18, and by 10 and 14% in the other two.", "The k-points can move a metal's low modes far: in our tests a denser mesh raised one by half in one metal, and made a large imaginary one real in another."], "caution": "Some of these results are doubtful; see the notes after them.", "values": {"highest_mode_slope_cm-1_per_GPa": 2.8, "highest_mode_gruneisen_parameter": 2.36, "least_gruneisen_parameter_of_modes_from_50_cm-1": 1.9, "modes": [{"frequency_cm-1": 152, "symmetry": "T1u", "allowed_in": "infrared", "gruneisen_parameter": 3.0, "slope_cm-1_per_GPa": 2.2, "kinetic_energy_and_motion": "Rh 76%, Sc 24%"}, {"frequency_cm-1": 163, "symmetry": "T2u", "allowed_in": "neither Raman nor infrared", "gruneisen_parameter": 1.9, "slope_cm-1_per_GPa": 1.6, "kinetic_energy_and_motion": "Rh 100%"}, {"frequency_cm-1": 239, "symmetry": "T1u", "allowed_in": "infrared", "gruneisen_parameter": 2.36, "slope_cm-1_per_GPa": 2.8, "kinetic_energy_and_motion": "Sc 63%, Rh 37%"}], "bulk_modulus_GPa": 204}, "structure": {"cell": {"a": 3.896}, "sites": [["Sc", "1a", 0, 0, 0], ["Rh", "3c", 0, 0.5, 0.5]], "relaxed_in": "r²SCAN", "starting_structure": "a measured one from the Crystallography Open Database"}, "ground_state": {"method": "r²SCAN", "program": "dft", "energy_above_hull_meV_per_atom": 0, "magnetic_order": "none"}, "notes_on_the_results": {"notes": ["If it's really a metal, free electrons largely hide the infrared lines.", "A separate calculation of its harmonic spectrum, by frozen waves, found no imaginary mode at its own wavevectors."]}, "run_times": {"this_property": ["r²SCAN relaxation in a fixed cell, 3 runs (4 atoms, 3,456 k-points, 1 step): 9 to 10 s each on 4 vCPUs (AMD EPYC), summing to 29 s.", "r²SCAN DFPT Γ-point phonons with their ground state, 3 runs (4 atoms, 3,456 k-points): 2.4 to 3.0 min each on 16 vCPUs (AMD EPYC), summing to 8.2 min.", "Together these used 2.2 vCPU-hours."]}}